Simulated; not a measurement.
{"formula": "HfIn2", "space_group": "Cmmm", "property": "electric field gradients and quadrupole couplings", "method": {"name": "r²SCAN", "program": "dft", "known_error": "In our tests on 74 crystals, 83 quadrupole couplings of various elements lay typically 10% from the measured ones, and within 25% four times in five, though small ones can be far off."}, "notes": ["The gradients are for atoms at rest. Vzz is the tensor's principal value of largest size. A coupling is the size of eQVzz/h, for the isotope's tabulated quadrupole moment Q (Stone, IAEA, INDC(NDS)-0833, 2021). A site's number counts its element's sites in the structure's order.", "Spin–orbit coupling is left out, which can move the gradients at and beside Hf and In. In our tests it moved some heavy elements' by next to nothing, and Bi's in Bi₂Se₃ by over half."], "caution": "Some of these results are doubtful; see the notes after them.", "values": {"sites": {"Hf": {"Vzz_1e21_V_per_m2": 7.82, "asymmetry": 0.73, "isotope": "177Hf", "quadrupole_coupling_size_MHz": 638, "highest_NQR_line_MHz": 129}, "In1": {"Vzz_1e21_V_per_m2": 17.0, "asymmetry": 0.16, "Vzz_axis": "along c", "isotope": "115In", "quadrupole_coupling_size_MHz": 318, "highest_NQR_line_MHz": 52.9}, "In2": {"Vzz_1e21_V_per_m2": 16.9, "asymmetry": 0.43, "Vzz_axis": "along a", "isotope": "115In", "quadrupole_coupling_size_MHz": 316, "highest_NQR_line_MHz": 51.8}, "In3": {"Vzz_1e21_V_per_m2": 11.3, "asymmetry": 0.85, "Vzz_axis": "along b", "isotope": "115In", "quadrupole_coupling_size_MHz": 210, "highest_NQR_line_MHz": 32.9}}}, "structure": {"cell": {"a": 4.314, "b": 13.551, "c": 4.465}, "sites": [["Hf", "4i", 0, 0.3433, 0], ["In", "2a", 0, 0, 0], ["In", "2c", 0.5, 0, 0.5], ["In", "4j", 0, 0.1756, 0.5]], "relaxed_in": "r²SCAN", "starting_structure": "a calculated one from the Open Quantum Materials Database"}, "ground_state": {"method": "r²SCAN", "program": "dft", "energy_above_hull_meV_per_atom": 28, "magnetic_order": "none"}, "notes_on_the_results": {"notes": ["By Löwdin's projections, In1's p orbital along the axis of Vzz holds 0.56 electrons, and the two across it 0.77 each on average; In2's p orbital along the axis of Vzz holds 0.55 electrons, and the two across it 0.78 each on average; In3's p orbital along the axis of Vzz holds 0.64 electrons, and the two across it 0.80 each on average. These counts move charge from anions to cations, so they compare only between sites with like neighbours, and to about 0.03 electron. In our tests such counts followed large changes of a gradient, but not always those of about 10%.", "At Hf, a coarser mesh of k-points may change the gradient by up to a quarter, or by 0.04 × 10²¹ V/m² where it is small.", "Where the asymmetry is near 1, Vzz's sign and axis say little."]}, "run_times": {"this_property": ["r²SCAN single point with electric field gradients, 2 runs (6 atoms): 11 s (1,536 k-points) and 13 s (2,880 k-points) on 16 vCPUs (AMD EPYC).", "r²SCAN single point (6 atoms, 672 k-points): 42 s on 4 vCPUs (Intel Xeon).", "Together these used 9.2 vCPU-minutes."]}}